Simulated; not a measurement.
{"material": "amorphous SiO₂/largely crystalline HfO₂ with an oxide layer of 75% Pm and 25% W", "family": "dipole layers between amorphous silica and largely crystalline hafnia", "design": {"dopant": "W", "codopant": "Pm", "share": 75}, "added_cations_1e14_per_cm2": {"Pm": 5.44, "W": 1.81}, "method": "Learned potentials made this structure. NEP89 quenched the two films, and PET-MAD relaxed them, and then, with every mass set to 25 u, melted the middle of the stack at 5000 K, held it at 3200 K for 4.5 ps, cooled it to 1400 K in 9 ps and then to 100 K, and relaxed it. r²SCAN in our DFT code at 500 eV (PAW, Γ point, dipole correction) then relaxed it for up to 12 steps, towards 0.12 eV/Å. Atoms tagged 0 stayed where the potentials put them, and those tagged 2 moved as one body. The undoped stacks' and crystalline oxides' values were calculated beforehand in our DFT code, with the same PAW files. A threshold shift is the vacuum step of a blank, which is the same stack with a layer of HfO₂, less this stack's. The learned potential is poor for open 4f shells, so it melted La in place of Pm, and only the DFT relaxation tells the two apart. There Pm is trivalent, with its 4f electrons held in the core, so their levels are left out of the gap.", "check_against_measurements": "This method missed its check: for six elements, differences between mean shifts were 0.32 V off, where 0.25 was allowed and predicting no change gives 0.44. That supports a large change's direction, and not its size. The other quantities are unchecked. No measured shift was compared for Pm. No measured shift was compared for W.", "limits": "There is no silicon channel, gate metal or fixed charge, and the layer was put at the interface by hand. The potentials have no explicit long-range electrostatics. PET-MAD's energies favour large dipoles more than r²SCAN's do, so it probably exaggerates differences between layers. The slab's free faces can set its gap. The melt's height is fixed by an assumed volume for each oxide, which the added thickness mostly repeats.", "note": "This is one small glass. Its step scatters from glass to glass by 0.6 to 1.2 V, depending on the layer, so only the mean of many is a prediction. A state's shares are as our DFT code divides it among the atoms, and another division would give other shares.", "caution": "Some of these results are doubtful; see the notes after them.", "zero_of_the_shifts": "The blank only adds HfO₂ to HfO₂, which should shift nothing, yet its vacuum step lies 0.26 ± 0.05 V from that of the stack with no layer, for an unknown cause. So the zero of these shifts is unsure by about that much, and those from the blank were mostly more negative than the measured ones.", "threshold_shift_of_all_cells_V": {"mean": -0.418, "standard_error": 0.075, "cells": 128, "mean_from_the_stack_with_no_layer": -0.153}, "r2SCAN": {"vacuum_step_hafnia_less_silica_eV": -2.654, "slab_gap_eV": 2.116, "highest_filled_state_shares": {"O": 0.94, "Si": 0.03, "Hf": 0.0, "W": 0.0, "Pm": 0.03}, "lowest_empty_state_shares": {"O": 0.38, "Si": 0.0, "Hf": 0.05, "W": 0.56, "Pm": 0.01}, "threshold_shift_V": 1.11, "largest_force_left_eV_per_angstrom": 0.503, "dopants": {"Pm": {"effective_coordination_number": 6.07, "oxygen_bond_angstrom": 2.374, "share_of_its_oxygens_on_Si": 0.59, "share_of_its_oxygens_on_Hf": 0.52}, "W": {"effective_coordination_number": 5.5, "oxygen_bond_angstrom": 1.912, "share_of_its_oxygens_on_Si": 0.08, "share_of_its_oxygens_on_Hf": 0.85}}, "Si_O_Si_bridges": 39, "oxygens_on_one_Si": 18, "O_O_bonds": 0}, "structure_from_the_learned_potentials": {"cell_angstrom": [10.5, 10.5, 30.0], "elements": "O Si Si Si O O O Si O O O O O O O Si O O Si Si O O Si O O Si O O Si O Si O Si O Si O O O Si O O O O O Si Si O O O Si O O O O Si O O Si O O O O O Si O Si O Si Si Si O O O O O Hf O Hf O O Hf Hf Hf Hf Hf O O O Hf O O O O Hf O Hf O O O O O O O O O O O O O Hf O Hf Hf O Hf Hf O O O O Hf Hf O O O Hf O O Hf O Hf Hf Hf O O O Hf O O O O Hf O O W O Pm Pm O O O Pm Pm O O Pm O Pm O O O O O W O O O", "tags": "11101010011010101100010010001110100001111110111101101010100001010011101011112111111121212122222122121222122212212221111121112221112222112212212111111111111111111111111", "positions_angstrom": [[7.468, 8.991, 11.697], [6.369, 8.488, 10.569], [6.685, 9.296, 16.518], [6.634, 8.382, 7.616], [4.021, 2.051, 11.52], [3.826, 2.789, 8.931], [9.494, 7.686, 10.913], [9.465, 2.589, 8.383], [0.504, 2.255, 7.92], [10.402, 6.587, 14.895], [3.106, 6.371, 11.909], [0.215, 10.23, 7.877], [4.963, 9.123, 10.902], [9.564, 5.928, 6.196], [3.341, 2.536, 14.103], [0.152, 10.073, 6.242], [0.711, 5.897, 10.596], [7.635, 4.689, 11.328], [8.408, 1.641, 5.947], [4.251, 2.934, 7.391], [5.741, 6.997, 7.617], [3.701, 0.036, 13.214], [5.97, 5.375, 7.538], [7.142, 5.053, 6.475], [7.671, 6.82, 13.523], [5.689, 0.572, 6.209], [8.088, 7.968, 7.072], [10.138, 7.206, 8.506], [10.225, 1.289, 10.966], [1.451, 8.409, 10.062], [6.37, 5.211, 10.537], [8.391, 1.663, 7.581], [3.878, 3.314, 10.493], [6.766, 9.087, 9.058], [2.854, 0.858, 6.254], [1.548, 0.157, 5.582], [4.211, 0.313, 5.539], [1.132, 0.983, 10.141], [0.292, 7.354, 9.95], [6.959, 2.321, 15.967], [4.998, 4.397, 10.96], [9.102, 3.782, 14.071], [2.443, 4.002, 10.759], [4.683, 4.481, 7.092], [9.072, 8.956, 11.846], [0.391, 8.06, 14.446], [1.974, 8.023, 13.982], [9.361, 2.242, 9.97], [3.076, 2.492, 6.329], [6.776, 1.289, 14.706], [6.269, 6.848, 10.582], [6.43, 4.784, 8.974], [9.602, 10.341, 11.233], [9.149, 4.119, 7.987], [6.502, 6.971, 14.562], [2.651, 0.53, 7.865], [0.332, 9.139, 15.666], [9.586, 7.378, 6.973], [9.504, 0.503, 5.548], [8.792, 3.213, 5.548], [6.974, 1.133, 5.358], [1.281, 4.958, 12.992], [6.045, 9.573, 6.703], [4.183, 1.548, 13.049], [5.433, 1.809, 7.245], [8.686, 4.574, 6.493], [10.289, 2.008, 12.43], [9.429, 2.233, 13.812], [1.927, 5.315, 11.563], [1.196, 0.878, 8.498], [8.168, 1.203, 13.866], [10.424, 8.464, 6.076], [4.905, 2.688, 20.956], [3.112, 0.544, 19.562], [1.154, 2.767, 21.004], [4.459, 7.156, 18.062], [10.056, 1.378, 22.827], [3.092, 4.473, 20.513], [3.026, 3.07, 19.144], [8.181, 5.263, 19.979], [4.691, 1.753, 19.07], [1.324, 1.752, 19.248], [8.072, 6.362, 18.326], [6.672, 9.175, 20.421], [6.556, 5.157, 24.215], [1.107, 5.336, 20.547], [4.808, 9.109, 24.58], [7.112, 7.814, 15.921], [4.808, 7.741, 23.11], [8.257, 2.858, 20.968], [3.052, 3.906, 22.63], [6.556, 6.624, 22.821], [10.06, 3.906, 22.633], [10.056, 5.155, 24.218], [3.054, 1.377, 22.824], [6.279, 4.203, 16.59], [4.803, 3.859, 24.58], [1.309, 9.105, 24.581], [5.972, 5.754, 17.975], [10.055, 6.625, 22.825], [1.259, 7.992, 20.986], [1.308, 3.858, 24.592], [1.305, 1.048, 24.642], [8.306, 1.052, 24.641], [6.025, 5.469, 15.071], [8.302, 6.303, 24.639], [6.563, 3.904, 22.632], [4.807, 1.05, 24.634], [4.76, 8.492, 20.797], [4.807, 2.49, 23.109], [6.564, 9.154, 22.626], [0.581, 0.484, 16.284], [1.306, 7.74, 23.107], [1.305, 6.302, 24.639], [8.307, 7.742, 23.107], [9.922, 4.071, 20.53], [5.078, 7.631, 14.088], [0.0, 0.53, 18.178], [4.239, 1.611, 17.095], [2.71, 8.328, 18.796], [10.056, 10.402, 24.213], [2.891, 9.325, 20.499], [10.174, 8.426, 19.066], [5.217, 9.0, 17.226], [3.058, 6.626, 22.825], [6.558, 10.405, 24.211], [10.058, 9.154, 22.625], [7.843, 10.075, 17.28], [6.45, 4.101, 20.524], [10.147, 3.032, 18.89], [1.305, 2.493, 23.116], [8.308, 2.494, 23.114], [3.055, 10.402, 24.211], [8.311, 3.86, 24.591], [8.601, 10.458, 20.328], [8.473, 8.082, 21.071], [3.055, 5.154, 24.216], [6.56, 1.376, 22.822], [3.005, 5.855, 18.933], [4.808, 6.302, 24.642], [8.31, 9.108, 24.583], [1.232, 6.834, 19.187], [3.055, 9.154, 22.624], [4.907, 5.307, 20.699], [9.961, 9.305, 20.582], [6.281, 3.119, 18.678], [8.198, 1.469, 18.461], [9.264, 5.584, 12.541], [2.422, 0.664, 15.562], [0.901, 10.486, 20.627], [6.912, 7.902, 18.963], [3.757, 9.25, 15.244], [10.299, 4.585, 16.058], [3.58, 6.982, 16.385], [10.248, 1.869, 15.184], [2.996, 8.759, 11.669], [2.001, 4.099, 15.662], [3.349, 5.716, 14.327], [8.154, 4.876, 16.969], [9.899, 8.648, 13.233], [4.321, 3.883, 16.218], [10.196, 6.066, 18.139], [5.688, 1.778, 13.624], [3.024, 2.565, 15.978], [6.095, 0.367, 19.533], [1.592, 2.217, 17.211], [6.257, 10.304, 15.241]]}, "structure_after_r2SCAN": {"cell_angstrom": [10.5, 10.5, 30.0], "elements": "O Si Si Si O O O Si O O O O O O O Si O O Si Si O O Si O O Si O O Si O Si O Si O Si O O O Si O O O O O Si Si O O O Si O O O O Si O O Si O O O O O Si O Si O Si Si Si O O O O O Hf O Hf O O Hf Hf Hf Hf Hf O O O Hf O O O O Hf O Hf O O O O O O O O O O O O O Hf O Hf Hf O Hf Hf O O O O Hf Hf O O O Hf O O Hf O Hf Hf Hf O O O Hf O O O O Hf O O W O Pm Pm O O O Pm Pm O O Pm O Pm O O O O O W O O O", "tags": "11101010011010101100010010001110100001111110111101101010100001010011101011112111111121212122222122121222122212212221111121112221112222112212212111111111111111111111111", "positions_angstrom": [[7.256, 9.018, 11.677], [6.221, 8.495, 10.502], [6.022, 9.548, 16.472], [6.634, 8.382, 7.616], [3.8, 2.03, 11.388], [3.826, 2.789, 8.931], [9.324, 7.632, 10.986], [9.465, 2.589, 8.383], [0.504, 2.255, 7.92], [10.074, 6.549, 14.732], [2.893, 6.276, 11.957], [0.215, 10.23, 7.877], [4.787, 9.114, 10.693], [9.564, 5.928, 6.196], [2.495, 2.431, 13.694], [0.152, 10.073, 6.242], [0.508, 5.865, 10.551], [7.497, 4.707, 11.384], [8.408, 1.641, 5.947], [4.251, 2.934, 7.391], [5.741, 6.997, 7.617], [3.237, -0.016, 13.011], [5.97, 5.375, 7.538], [7.142, 5.053, 6.475], [7.399, 6.918, 13.578], [5.689, 0.572, 6.209], [8.088, 7.968, 7.072], [10.138, 7.206, 8.506], [10.099, 1.223, 10.909], [1.287, 8.41, 10.266], [6.265, 5.21, 10.527], [8.391, 1.663, 7.581], [3.758, 3.348, 10.439], [6.766, 9.087, 9.058], [2.854, 0.858, 6.254], [1.548, 0.157, 5.582], [4.211, 0.313, 5.539], [1.046, 0.969, 10.146], [0.147, 7.361, 10.0], [6.546, 2.544, 15.79], [4.879, 4.411, 10.922], [8.968, 3.745, 14.02], [2.307, 4.023, 10.664], [4.683, 4.481, 7.092], [8.852, 8.975, 11.801], [0.031, 8.06, 14.378], [1.584, 8.044, 13.849], [9.3, 2.26, 9.96], [3.076, 2.492, 6.329], [6.292, 1.511, 14.532], [6.138, 6.848, 10.584], [6.43, 4.784, 8.974], [9.438, 10.272, 11.068], [9.149, 4.119, 7.987], [6.024, 7.242, 14.288], [2.651, 0.53, 7.865], [0.017, 8.939, 15.76], [9.586, 7.378, 6.973], [9.504, 0.503, 5.548], [8.792, 3.213, 5.548], [6.974, 1.133, 5.358], [0.945, 4.932, 12.878], [6.045, 9.573, 6.703], [3.64, 1.516, 12.875], [5.433, 1.809, 7.245], [8.686, 4.574, 6.493], [10.019, 1.868, 12.414], [8.987, 2.178, 13.635], [1.698, 5.262, 11.501], [1.196, 0.878, 8.498], [7.49, 1.554, 13.44], [10.424, 8.464, 6.076], [4.014, 3.544, 20.306], [2.348, 1.14, 19.083], [0.421, 3.532, 20.355], [3.856, 7.436, 17.916], [9.248, 2.148, 22.134], [2.219, 5.038, 19.837], [2.188, 3.619, 18.459], [7.39, 5.929, 19.463], [3.912, 2.319, 18.612], [0.556, 2.268, 18.825], [7.287, 6.84, 17.614], [5.976, 9.714, 19.672], [5.748, 5.927, 23.522], [0.315, 6.023, 20.027], [3.999, 9.879, 23.886], [6.553, 8.043, 15.895], [3.999, 8.511, 22.416], [7.472, 3.527, 20.243], [2.244, 4.676, 21.936], [5.748, 7.395, 22.128], [9.251, 4.676, 21.939], [9.247, 5.925, 23.525], [2.246, 2.147, 22.131], [5.602, 4.436, 16.112], [3.995, 4.63, 23.887], [0.5, 9.876, 23.888], [5.314, 5.908, 17.585], [9.247, 7.395, 22.132], [0.451, 8.674, 20.306], [0.5, 4.629, 23.899], [0.497, 1.818, 23.949], [7.498, 1.822, 23.948], [5.312, 5.811, 14.708], [7.494, 7.074, 23.946], [5.755, 4.674, 21.939], [3.999, 1.82, 23.941], [3.993, 9.036, 20.15], [3.998, 3.261, 22.415], [5.755, 9.924, 21.933], [-0.002, 0.374, 16.216], [0.497, 8.51, 22.413], [0.497, 7.072, 23.946], [7.498, 8.512, 22.414], [9.112, 4.827, 19.786], [4.756, 8.111, 13.782], [-0.922, 0.835, 18.104], [3.573, 1.844, 16.693], [1.924, 8.878, 18.148], [9.248, 11.172, 23.519], [2.158, 9.87, 19.846], [9.348, 8.911, 18.407], [4.482, 9.347, 16.968], [2.25, 7.396, 22.132], [5.75, 11.176, 23.518], [9.25, 9.925, 21.932], [6.916, 10.191, 17.657], [5.631, 4.896, 19.758], [9.382, 3.557, 18.228], [0.497, 3.263, 22.422], [7.5, 3.265, 22.42], [2.247, 11.172, 23.518], [7.503, 4.63, 23.897], [7.802, 11.181, 19.979], [7.746, 8.794, 20.34], [2.247, 5.925, 23.523], [5.752, 2.147, 22.128], [2.067, 6.351, 18.272], [4.0, 7.072, 23.949], [7.501, 9.879, 23.889], [0.406, 7.451, 18.588], [2.247, 9.924, 21.931], [4.019, 6.1, 19.824], [9.237, 10.085, 19.792], [5.557, 3.547, 18.143], [7.375, 2.043, 18.172], [9.058, 5.646, 12.554], [1.76, 0.65, 15.328], [0.253, 11.128, 20.225], [5.883, 8.02, 18.592], [3.165, 9.319, 15.056], [9.702, 4.677, 16.025], [3.208, 7.2, 16.087], [9.428, 1.358, 14.995], [2.989, 8.568, 11.665], [1.376, 4.163, 15.468], [2.785, 5.806, 14.287], [7.467, 5.23, 16.426], [9.551, 8.789, 13.276], [3.768, 3.915, 15.457], [9.376, 6.33, 17.81], [4.953, 1.904, 13.755], [2.341, 2.61, 15.535], [5.278, 1.038, 19.174], [0.834, 2.211, 16.819], [6.034, 10.512, 15.153]]}, "notes_on_the_results": {"known_limit": "Where our DFT code holds a lanthanide's 4f shell in the core, it uses pslibrary's PAW files with an added f projector. That projector was set by agreement with VASP, so a repeat in VASP isn't wholly independent. "}, "run_times": ["melt and quench of 2 cells with the learned potential PET-MAD, 64 runs (167 atoms): 3,200 to 5,192 s each on 4 vCPUs (AMD EPYC, Intel Xeon).", "r²SCAN relaxation in our DFT code, 128 runs (167 atoms): 168 to 844 s each on 16 vCPUs (AMD EPYC, Intel Xeon).", "HSE06 single point in our DFT code, 4 runs (167 atoms): 476 to 1,114 s each on 16 vCPUs (AMD EPYC, Intel Xeon)."]}